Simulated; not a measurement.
{"formula": "CdBeSe2", "space_group": "Pna2_1", "property": "large polarons", "method": {"name": "r²SCAN, by Fröhlich's model and Feynman's solution of it, from the band masses, the Born charges and the vibrations at Γ", "program": "dft", "known_error": "In our tests on six simple semiconductors and halides, the electrons' coupling lay within 20% of the value that follows from measurements in five (listed by Devreese, arXiv:cond-mat/0004497) and was half of it in CuCl (whose measured phonon we took from memory), and holes, edges of d or f bands and compounds of Pb, Bi or Po weren't tested."}, "notes": ["Spin–orbit coupling is left out. Where an edge is made of the levels of Se, other than s levels, it can change that carrier's mass severalfold, and the other values change with the mass.", "Masses are in electron masses, at the polar phonons' energy from each band edge, and α is the Fröhlich coupling. The model leaves out short-range forces, which can trap a carrier whatever its α.", "The remaining notes are on the crystal's structure and ground state.", "The gap in r²SCAN is typically 20 to 30% too narrow, by our tests."], "structure": {"cell": {"a": 6.785, "b": 8.032, "c": 6.525}, "sites": [["Cd", "4a", 0.0887, 0.1227, 0], ["Be", "4a", 0.0719, 0.6258, 0.0014], ["Se", "4a", 0.0534, 0.5982, 0.6575], ["Se", "4a", 0.109, 0.1518, 0.5961]], "relaxed_in": "r²SCAN", "starting_structure": "a calculated one from the Alexandria database"}, "values": {"electron_frohlich_coupling": 0.539, "electron_polaron_binding_meV": 18, "electron_polaron_mass_m_e": 0.21, "hole_frohlich_coupling": 1.07, "hole_polaron_binding_meV": 35, "hole_polaron_mass_m_e": 0.96, "mean_longitudinal_polar_phonon_meV": 32}, "ground_state": {"method": "r²SCAN", "program": "dft", "energy_above_hull_meV_per_atom": 26, "magnetic_order": "none"}, "notes_on_the_results": {"notes": ["ε∞ is 6.08 and ε₀ is 9.31, and 1/ε∞ − 1/ε₀, as a mean over directions, is 0.0572. The longitudinal polar modes that screen most lie between 15 and 63 meV. One mean stands for them only roughly.", "Electrons, at Γ: the conductivity mass is 0.19, and α uses ⟨√m⟩² = 0.19. Summed over the polar modes, α is 0.54, and with a mean phonon of 32 meV the length √(ħ/2mω) is 24.8 Å. The polaron is bound by 17.6 meV, and its mass is 0.21.", "Holes, at Γ: the conductivity mass is 0.76, and α uses ⟨√m⟩² = 0.75, over 2 bands. Summed over the polar modes, α is 1.07, and with a mean phonon of 32 meV the length √(ħ/2mω) is 12.5 Å. The polaron is bound by 34.8 meV, and its mass is 0.96. With the band's anisotropy, the coupling adds to the polaron's mass, to first order, as α = 1.34 would in a round band. By direction and band, the masses run from about 0.17 to 1.6 or more, so one mass stands for them only roughly.", "Each band within 0.12 eV of an edge is calculated out to 0.4 Å⁻¹ from it, and interpolated smoothly between the calculated directions. The conductivity mass is from the carriers' mean squared speed in those bands, by Boltzmann's weights. Their kT is set to two fifths of the phonons' energy, so that a parabolic band's current would be carried at that energy.", "For the coupling and the range of masses, a band is taken as a parabola in each direction, which understates α and the polaron's mass where it flattens further out. Where it doesn't reach the phonons' energy, the parabola is fitted where it comes nearest to that, and is rough. In the coupling, a split-off band counts by its Boltzmann factor at 300 K, or is left out if it's over 0.04 eV away and flat in some direction. A polaron's mass is the conductivity mass times the factor that Feynman's whole solution gives for the ellipsoid that best fits its band."]}, "run_times": {"this_property": ["r²SCAN DFPT Γ-point phonons, permittivity and Born charges with their ground state (16 atoms, 48 k-points, further k-points of its own for the field's response): 2.9 min on 16 vCPUs (AMD EPYC).", "r²SCAN single point with band energies (16 atoms, 36 k-points, bands at 56 k-points): 22 s on 16 vCPUs (AMD EPYC).", "Together these used 51 vCPU-minutes."]}}